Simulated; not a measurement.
{"formula": "CaZrI6", "space_group": "C2/c", "property": "electric field gradients and quadrupole couplings", "method": {"name": "r²SCAN+rVV10", "program": "dft", "known_error": "In our tests on 74 crystals, 83 quadrupole couplings of various elements lay typically 10% from the measured ones, and within 25% four times in five, though small ones can be far off."}, "notes": ["The gradients are for atoms at rest. Vzz is the tensor's principal value of largest size. A coupling is the size of eQVzz/h, for the isotope's tabulated quadrupole moment Q (Stone, IAEA, INDC(NDS)-0833, 2021). A site's number counts its element's sites in the structure's order.", "Spin–orbit coupling is left out, which can move the gradients at and beside I. In our tests it moved some heavy elements' by next to nothing, and Bi's in Bi₂Se₃ by over half.", "The remaining notes are on the crystal's structure and ground state.", "The gap of a halide in r²SCAN+rVV10 is typically 25 to 35% too narrow, by our tests.", "With spin–orbit coupling a gap in r²SCAN+rVV10 is usually too narrow, so it needn't be nearer the real one than the gap without."], "caution": "Some of these results are doubtful; see the notes after them.", "structure": {"cell": {"a": 7.443, "b": 12.843, "c": 13.956, "beta": 100.3}, "sites": [["Ca", "4e", 0, 0.0831, 0.25], ["Zr", "4e", 0, 0.417, 0.25], ["I", "8f", 0.1118, 0.4253, 0.6276], ["I", "8f", 0.117, 0.2619, 0.1255], ["I", "8f", 0.1468, 0.0855, 0.6255]], "relaxed_in": "r²SCAN+rVV10", "starting_structure": "a guess, made by putting other elements into another crystal's structure, and relaxing or resizing it with learned potentials"}, "values": {"sites": {"Ca": {"Vzz_1e21_V_per_m2": 0.21, "asymmetry": 0.83, "isotope": "43Ca", "quadrupole_coupling_size_MHz": 0.208, "highest_NQR_line_MHz": 0.041}, "Zr": {"Vzz_1e21_V_per_m2": -0.91, "asymmetry": 0.56, "isotope": "91Zr", "quadrupole_coupling_size_MHz": 3.89, "highest_NQR_line_MHz": 1.11}, "I1": {"Vzz_1e21_V_per_m2": 20.1, "asymmetry": 0.79, "Vzz_axis": "towards a neighbouring Zr", "isotope": "127I", "quadrupole_coupling_size_MHz": 334, "highest_NQR_line_MHz": 91.4}, "I2": {"Vzz_1e21_V_per_m2": 20.0, "asymmetry": 0.78, "Vzz_axis": "towards a neighbouring Zr", "isotope": "127I", "quadrupole_coupling_size_MHz": 332, "highest_NQR_line_MHz": 91.2}, "I3": {"Vzz_1e21_V_per_m2": 20.4, "asymmetry": 0.72, "Vzz_axis": "towards a neighbouring Zr", "isotope": "127I", "quadrupole_coupling_size_MHz": 339, "highest_NQR_line_MHz": 93.9}}}, "ground_state": {"method": "r²SCAN+rVV10", "program": "dft", "energy_above_hull_meV_per_atom": 5, "magnetic_order": "none"}, "notes_on_the_results": {"notes": ["By Löwdin's projections, I1's p orbital along the axis of Vzz holds 1.67 electrons, and the two across it 1.81 each on average; I2's p orbital along the axis of Vzz holds 1.68 electrons, and the two across it 1.82 each on average; I3's p orbital along the axis of Vzz holds 1.67 electrons, and the two across it 1.82 each on average. These counts move charge from anions to cations, so they compare only between sites with like neighbours, and to about 0.03 electron. In our tests an imbalance of under 0.2 electron followed the gradient poorly.", "Where the asymmetry is near 1, Vzz's sign and axis say little."]}, "run_times": {"this_property": ["r²SCAN+rVV10 single point with electric field gradients (16 atoms, 60 k-points): 24 s on 16 vCPUs (Intel Xeon).", "r²SCAN+rVV10 single point (16 atoms, 60 k-points): 25 s on 16 vCPUs (Intel Xeon).", "Together these used 13 vCPU-minutes."]}}